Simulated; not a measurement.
{"material": "amorphous Ti₄₈La₃₅Hf₁₇ oxide", "family": "optical oxide films and glasses", "design": {"base": "Ti", "second": "Hf", "second_percent": 17, "third": "La", "third_percent": 35, "fourth": null, "fourth_percent": 0}, "nominal_atomic_percent": {"Hf": 6.02, "La": 12.39, "O": 64.6, "Ti": 16.99}, "method": "One cell of this glass, which learned potentials quenched from the melt and DFT then relaxed. One cell's values scatter about the glass's. Springs kept the hot anions from pairing. So fast a quench leaves more disorder than a real glass has, and the composition may really crystallise or unmix. VASP then calculated the cells in r²SCAN+rVV10 at one k-point, without spin. A cell counts as relaxed if no force is over 0.15 eV/Å. A learned potential proposes how the ions follow a strain or a field, and directions in which it slides are pinned. That can leave one cell's modulus a fifth too high. The moduli are Voigt's averages, an upper bound. Neighbours are counted within 1.32 times the cation's usual distance to its three nearest anions, and their means are over the cations. The mean bond length averages each kind of bond's median. The formation energy is from the elements' crystals and molecules, whose runs had their own cutoff and k-meshes, with no correction. The electrons' responses are plain r²SCAN's. The spectrum is of independent electrons on a finer mesh, with the empty bands raised by HSE06's shift. Tauc's line is fitted where α is 30,000 to 200,000 per cm, and no gap is given where it ends well below the cells' lowest transitions. The index is at 633 nm, from ε∞ in a finite field, with that spectrum's dispersion.", "check_against_measurements": {"summary": "Against measurements on dense films and bulk glasses of oxides and oxynitrides, this method's mean error, and its root-mean-square error in a change, were: density 1% low and 5% (45 cases); Young's modulus 18% low and 21% (29 cases); index 1% high and 3% (34 cases); dielectric constant κ 3% low and 37% (76 cases); Tauc gap 13% low and 23% (31 cases, and 1 with no value). Over amorphous materials of all sorts, they were 1% high and 2% for 50 bond lengths, and 1% high and 13% for 53 coordination numbers. No formation energy or thermal conductivity was compared.", "properties": {"density": {"bar": "met", "least_change_taken_as_resolved": "12%"}, "Young's modulus": {"bar": "missed, with an error in a change of 21% (23% among films), against a bar of 11% and 64% for predicting no change", "least_change_taken_as_resolved": "26%"}, "refractive index": {"bar": "missed, with an error in a change of 4.1% among films, against a bar of 3.5% and 19% for predicting no change", "least_change_taken_as_resolved": "7%"}, "dielectric constant κ": {"bar": "missed, with an error in a change of 37% (45% among films), against a bar of 15% and 90% for predicting no change", "least_change_taken_as_resolved": "57%"}, "Tauc gap": {"bar": "missed, with an error in a change of 23%, against a bar of 9% and 39% for predicting no change", "least_change_taken_as_resolved": "26%"}, "mean bond length": {"bar": "missed, with an error in a change of 2.7% among films, against a bar of 2% and 22% for predicting no change", "least_change_taken_as_resolved": "4%"}, "mean coordination number": {"bar": "missed, with an error in a change of 13% (15% among films), against a bar of 10% and 69% for predicting no change", "least_change_taken_as_resolved": "17%"}}}, "known_limit": "In the comparison with measurements, five of nine films with much La or Zr had a calculated κ of 1.6 to 1.8 times the measured one, though two of LaLuO₃ had a third too little. So a rise in κ that comes from adding either may not be real.", "atoms_in_the_cell": {"Hf": 6, "La": 12, "O": 62, "Ti": 16}, "density_g_per_cm3": 5.794, "youngs_modulus_gpa": 103.991, "mean_coordination": 6.324, "mean_bond_length_angstrom": 2.213, "formation_energy_ev_per_atom": -3.579, "static_dielectric_constant": 21.931, "refractive_index": 2.15, "tauc_gap_ev": 4.498, "bulk_modulus_gpa": 90.638, "shear_modulus_gpa": 39.728, "electronic_dielectric_constant": 4.435, "hse06_gap_between_levels_at_gamma_ev": 4.251, "failures": [], "structure_from_the_learned_potential": {"cubic_cell_side_angstrom": 10.904, "positions_angstrom": {"Hf": [[8.63, 2.708, 7.751], [6.772, 6.197, 7.327], [3.181, 0.986, 8.325], [1.971, 8.888, 5.952], [7.157, 8.955, 5.42], [8.776, 0.553, 10.386]], "La": [[1.912, 5.734, 0.005], [3.435, 8.559, 1.724], [3.974, 0.341, 4.492], [9.363, 8.699, 8.238], [1.279, 1.714, 1.575], [4.444, 3.823, 2.516], [6.462, 6.031, 10.874], [3.959, 6.615, 4.992], [1.216, 4.471, 6.782], [7.713, 8.978, 1.902], [10.789, 0.632, 6.077], [10.029, 7.166, 4.586]], "O": [[9.541, 2.733, 5.936], [3.74, 1.48, 2.194], [7.643, 7.746, 3.892], [5.167, 2.545, 4.389], [8.308, 7.609, 6.501], [8.542, 1.343, 1.496], [2.648, 4.603, 4.903], [7.658, 10.24, 9.071], [9.659, 9.647, 0.059], [10.556, 6.293, 7.676], [6.87, 10.897, 0.443], [1.526, 10.288, 1.862], [10.079, 8.749, 2.713], [5.228, 6.52, 8.62], [0.201, 5.946, 2.267], [10.299, 3.693, 8.567], [7.872, 2.573, 3.662], [10.512, 1.44, 10.844], [6.216, 4.161, 9.356], [1.364, 7.161, 4.892], [2.963, 7.442, 7.049], [3.423, 7.903, 10.058], [5.391, 10.269, 2.673], [6.832, 1.938, 6.899], [0.015, 4.719, 4.627], [1.474, 2.07, 7.623], [10.435, 1.317, 3.708], [5.554, 9.196, 8.3], [1.995, 3.804, 2.365], [4.368, 10.346, 0.181], [9.816, 1.053, 8.395], [8.161, 10.25, 6.69], [5.605, 5.232, 4.168], [5.874, 2.402, 0.778], [7.683, 2.061, 9.513], [6.709, 4.538, 2.009], [4.1, 2.836, 9.078], [1.298, 7.92, 0.784], [9.53, 3.867, 2.337], [6.474, 8.345, 10.854], [5.361, 0.732, 8.909], [5.864, 7.477, 6.027], [5.725, 10.362, 5.958], [4.191, 5.054, 10.781], [10.387, 5.94, 10.434], [2.574, 5.129, 8.57], [2.017, 1.035, 9.929], [5.241, 4.622, 6.868], [8.366, 6.586, 1.61], [8.041, 6.695, 8.983], [2.972, 9.92, 7.738], [8.453, 4.243, 0.13], [0.001, 9.13, 6.439], [2.977, 6.222, 2.636], [1.87, 10.862, 5.364], [1.199, 3.456, 10.593], [3.397, 8.899, 4.393], [8.339, 5.262, 4.446], [8.164, 4.656, 7.488], [5.718, 7.107, 2.212], [7.996, 10.39, 3.963], [4.033, 1.781, 6.575]], "Ti": [[3.933, 8.214, 8.417], [7.932, 3.222, 1.515], [5.959, 9.816, 10.039], [6.845, 6.07, 3.234], [0.186, 9.195, 1.301], [9.701, 5.47, 1.205], [0.599, 2.213, 9.449], [8.723, 1.021, 3.312], [5.347, 2.908, 6.111], [9.308, 3.795, 4.328], [5.848, 2.475, 9.81], [1.598, 5.207, 3.426], [4.291, 4.735, 8.916], [9.528, 5.444, 8.801], [6.561, 0.042, 7.464], [5.16, 0.557, 1.363]]}}, "structure_relaxed_by_dft": {"cubic_cell_side_angstrom": 10.881, "positions_angstrom": {"Hf": [[8.593, 2.712, 7.762], [6.769, 6.203, 7.306], [3.165, 0.996, 8.301], [1.969, 8.867, 5.926], [7.148, 8.954, 5.403], [8.767, 0.53, 10.371]], "La": [[1.92, 5.712, 0.017], [3.471, 8.528, 1.751], [3.961, 0.348, 4.48], [9.366, 8.681, 8.224], [1.308, 1.714, 1.541], [4.447, 3.808, 2.521], [6.444, 6.016, 10.84], [3.959, 6.582, 4.981], [1.19, 4.46, 6.761], [7.697, 8.95, 1.894], [10.734, 0.618, 6.064], [10.009, 7.142, 4.613]], "O": [[9.502, 2.741, 5.94], [3.737, 1.46, 2.214], [7.631, 7.721, 3.891], [5.191, 2.511, 4.379], [8.283, 7.597, 6.485], [8.52, 1.348, 1.478], [2.649, 4.572, 4.89], [7.637, 10.206, 9.06], [9.636, 9.599, 0.07], [10.532, 6.273, 7.633], [6.86, 10.862, 0.441], [1.522, 10.273, 1.894], [10.069, 8.728, 2.735], [5.218, 6.514, 8.601], [0.209, 5.916, 2.249], [10.264, 3.691, 8.559], [7.847, 2.575, 3.643], [10.498, 1.421, 10.836], [6.206, 4.146, 9.313], [1.376, 7.123, 4.881], [2.951, 7.413, 7.023], [3.404, 7.877, 10.027], [5.387, 10.219, 2.676], [6.803, 1.949, 6.916], [0.021, 4.695, 4.602], [1.459, 2.058, 7.604], [10.398, 1.391, 3.703], [5.543, 9.187, 8.271], [2.018, 3.804, 2.328], [4.354, 10.348, 0.183], [9.798, 1.05, 8.39], [8.159, 10.239, 6.678], [5.619, 5.2, 4.173], [5.854, 2.391, 0.775], [7.664, 2.044, 9.516], [6.699, 4.535, 1.985], [4.077, 2.828, 9.065], [1.337, 7.89, 0.841], [9.496, 3.874, 2.306], [6.383, 8.326, 10.858], [5.337, 0.732, 8.877], [5.84, 7.495, 6.025], [5.722, 10.367, 5.933], [4.19, 5.047, 10.747], [10.379, 5.973, 10.389], [2.56, 5.11, 8.546], [2.014, 1.038, 9.915], [5.217, 4.627, 6.857], [8.354, 6.579, 1.608], [8.019, 6.702, 8.962], [2.958, 9.894, 7.719], [8.448, 4.261, 0.092], [10.872, 9.094, 6.402], [2.994, 6.204, 2.637], [1.851, 10.846, 5.363], [1.156, 3.458, 10.565], [3.389, 8.872, 4.379], [8.328, 5.239, 4.457], [8.134, 4.652, 7.48], [5.704, 7.099, 2.237], [7.988, 10.373, 3.956], [4.012, 1.791, 6.553]], "Ti": [[3.92, 8.184, 8.388], [7.923, 3.226, 1.48], [5.931, 9.795, 10.012], [6.846, 6.054, 3.228], [0.206, 9.164, 1.322], [9.687, 5.472, 1.178], [0.575, 2.198, 9.422], [8.698, 1.031, 3.292], [5.335, 2.91, 6.094], [9.297, 3.768, 4.323], [5.823, 2.465, 9.782], [1.605, 5.192, 3.411], [4.281, 4.735, 8.878], [9.509, 5.441, 8.786], [6.545, 0.042, 7.452], [5.163, 0.548, 1.373]]}}, "run_times": ["melt and quench on the learned potential PET-MAD-S 1.6 (with VASP's single points, to correct its pressure), 6 runs (96 to 104 atoms): 11,458 to 32,006 s each on 4 vCPUs (AMD EPYC).", "r²SCAN+rVV10 relaxation in VASP, 6 runs (96 to 104 atoms): 923 to 1,455 s each on 16 vCPUs (AMD EPYC, Intel Xeon).", "r²SCAN response to a field in VASP, 4 runs (96 to 99 atoms): 1,534 to 3,358 s each on 16 vCPUs (AMD EPYC, Intel Xeon).", "r²SCAN+rVV10 force constants in VASP, 4 runs (96 to 99 atoms): 723 to 1,663 s each on 16 vCPUs (AMD EPYC, Intel Xeon).", "r²SCAN+rVV10 elastic constants in VASP, 6 runs (96 to 104 atoms): 1,367 to 3,761 s each on 16 vCPUs (AMD EPYC, Intel Xeon).", "HSE06 levels in VASP, 4 runs (96 to 99 atoms): 433 to 484 s each on 16 vCPUs (AMD EPYC).", "r²SCAN optical spectrum in VASP, 4 runs (96 to 99 atoms): 701 to 1,302 s each on 16 vCPUs (AMD EPYC, Intel Xeon)."]}